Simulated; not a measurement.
{"film": "amorphous Ga–Zn oxide (Ga:Zn = 2:1)", "defect": "an oxygen vacancy", "series": "Oxygen vacancies in amorphous Ga–Zn oxide (Ga:Zn = 2:1), from site to site", "method": "Plane-wave PAW DFT in our DFT code, at the one k-point (¼, ¼, ¼) and at the film's own fixed lattice. r²SCAN found the structures, with the middle of a smooth cutoff at 330 eV in the searches and then at 540 eV. HSE06, DD-PBE0 and HISS are single points at those structures, at 510 eV. DD-PBE0 has 1/ε∞ = 0.313 of exact exchange, by the film's calculated ε∞, and HISS is a double range-separated hybrid. An even number of electrons was relaxed without spin, and then tested for a lower magnetic state in r²SCAN, but in the hybrids only at saddles with a narrow gap. \"HSE06, relaxed\" is no single point, but has each structure converged again in HSE06. At each charge DFT relaxed starting structures about the site, and for a full shell that stayed there a learned potential proposed more. The lowest form at the site was taken, which needn't be the lowest in the cell. Where hops were searched, it then settled, step by step, into any lower minimum that it reaches with its electrons kept, either over less than 0.2 eV or, if that minimum is no hop away, by a way no higher than its lowest hop. Values are for the settled form unless they say otherwise. A vacancy lies at that O site of the perfect film which is left over when all O are matched to those by the least movement, so it can move while trapped electrons stay on some of the same metals. An ionised one often settles at another site, and its main level then includes that move. Annealing, which wasn't done, would let an ionised one find lower sites and the glass close up further about it, and so raise its levels. A formation energy has the Fermi level at the conduction edge, counts O from ½O₂ and H from ½H₂ at rest, and has Kumagai and Oba's correction for a charge's images. A level (q/q′) is the Fermi level at which those charges tie. Levels are counted from the same method's conduction edge in the perfect cell, with its atoms at rest, so a negative one is in the gap and a positive one in the band. That edge is at Γ, from a 2×2×2 mesh. Electrons that spread over more than a quarter of the atoms are the band's, and give no value. Atoms' shares and charges, lengths and harmonic wavenumbers are r²SCAN's. A free energy adds the ideal gas and three modes for each atom that comes or goes, and no other change in the film's vibrations or edges. To see whether the glass itself had relaxed, each full shell's form was undone, with any missing O put back in the best of up to 25 holes. A form one hop away wasn't, and may include such a gain. It's the end of one of the lowest few hops, and others may end lower. In, Ga and Zn count as bonded to O within 2.65, 2.35 and 2.5 Å, and to H within 2.45, 2.2 and 2.25. A bond to O is broken or made if it passes that by 0.15 Å on both sides. Coordinates are in Å from the O, the vacant site, the H or the middle of two H.", "film's_making": "The film is modelled by 8 cubic, periodic and stoichiometric cells of 168 atoms, with no surface and no hydrogen of their own. A learned potential cooled each from a melt, at 10 K/ps from 1,900 to 700 K, at no pressure. r²SCAN relaxed the cells to zero pressure, though a cube keeps a shear stress of about 1 GPa, and aged them: it put a vacancy (neutral, and +2) or a proton at each O, or a hydride beside each metal atom, relaxed, undid that and relaxed again, and kept any form that was over 0.04 eV lower with no O–O or metal–metal bond. A wider search can still find lower ones. A sputtered or ALD film isn't made so, and its structure may differ.", "known_errors": "At 34 sites r²SCAN's search was repeated with twice the effort and another seed. Of their 60 forms, 49 kept their energy within 0.05 eV. Seven came out lower, by up to 0.4 eV (about 30% of r²SCAN's gap), and four higher, by up to 0.75. Forms in five compositions were relaxed again in cells eight times as large, in r²SCAN at the lower cutoff and with no new search. Some bare vacancies then gave their electrons to the band, and fell by 0.4 to 1.5 eV (30% of r²SCAN's gap or more), so the small cell can hold forms that a film wouldn't. They were all three neutral ones whose filled level lay within 0.3 eV of the conduction edge, three of 13 from there to 0.7, and seven of nine at +1 within 0.6, but none of 13 deeper forms. With electrons kept at the defect, 39 levels moved by 0.05 eV (root mean square; 4% of that gap), and 81 formation energies by 0.06, but 20 others, in which more than five atoms move over 0.5 Å, by 0.18 (15%). At the same structures, 16 r²SCAN levels differed in VASP by 0.04 eV, and 40 formation energies by 0.07 (root mean squares; 3 and 5% of the gap). From each method's conduction edge, 29 levels lay on average 0.57 eV higher in r²SCAN than in the RPA with G₀W₀'s edge, and 0.40 higher in HSE06 (19 and 14% of G₀W₀'s gap). DD-PBE0's and HISS's differed from the RPA's by 2 and 5% of it (root mean squares), though their gaps are 17% wider. Where the ionised vacancy barely stays at its site, how far it settles depends on the search. ", "lab_check": "We found no measured thermodynamic level or formation energy of this defect in an amorphous film, so those and their trends with composition are unchecked. In crystalline ZnO, each method makes the vacancy deep, with no stable +1 charge, as is observed. Its filled level's depth there was 32% (1.0 eV) less than its absorption peak's energy in HSE06, which misses our bar of 0.8 eV, and 9 to 11% less in DD-PBE0 and HISS. With no bar set, 53 neutral vacancies' filled levels in amorphous InGaZnO₄ were compared with the mean optical depths of states in two sorts of transistor, which were put down to vacancies only by comparison with DFT. On average HSE06's were 17 and 31% too shallow, DD-PBE0's 36 and 13% too deep, and HISS's within 15%. HSE06's gap of amorphous InGaZnO₄ is 21% under measured ones, and DD-PBE0's and HISS's are 8 to 9% over.", "cell": {"atoms": "Ga48 Zn24 O96", "side_Å": 12.9, "film's_density_g/cm³": 5.08}, "site": "cell 7, site 136 (Ga2Zn), an O that was chosen at random, apart from its cell's others", "that_O_in_the_perfect_film": {"its_metals_(and_how_many_O_each_has)": "Ga at 1.80 Å (4 O), Ga at 1.84 Å (4 O), Zn at 2.13 Å (5 O)", "Bader_charge_e": -1.31, "electron's_potential_energy_over_the_mean_at_O_eV": 0.36, "atoms_within_3.5_Å_xyz": "O 0.00 0.00 0.00; Ga 1.29 -0.91 0.86; Ga 0.57 0.41 -1.70; Zn -1.10 1.42 1.15; O -2.60 0.54 0.15; O 1.29 -2.42 -0.27; O -0.16 2.83 0.16; O -0.98 0.94 -2.62; O 1.94 1.64 -1.55; O 2.84 0.18 1.03; O 0.75 -1.54 2.51; Ga -2.75 -1.26 0.48; O 0.47 1.78 2.50; O 1.31 -0.92 -2.71; Ga -2.47 1.26 -1.52; O -1.80 -2.52 1.47; Ga 3.00 1.73 -0.08"}, "cell's_gap_eV": {"r²SCAN": 1.65, "HSE06": 2.89, "DD-PBE0": 4.23, "HISS": 3.79, "HSE06, relaxed": 2.83}, "calculated_static_permittivity_in_the_correction": 10.4, "charges": [{"charge": "+2", "starting_structures": "29, of which 3 went to another place or bonding", "film's_change": {"furthest_move": "O by 1.49 Å", "move_over_0.5_Å": "4 O, 1 Zn and 1 Ga", "bonds_broken": "1 Ga–O and 1 Zn–O", "bonds_made": "2 Ga–O and 2 Zn–O"}, "atoms_within_3.5_Å_xyz": "O 1.50 0.64 -0.54; Ga 1.47 -0.81 0.72; O -2.02 0.35 0.09; Zn -1.13 1.55 1.30; Ga 0.80 0.46 -2.21; O 1.02 -2.24 -0.38; O 0.75 -1.32 2.35; O -0.11 2.81 0.15; O -0.97 0.91 -2.65; O 0.51 1.76 2.46; Ga -2.39 1.22 -1.49; Ga -2.73 -1.30 0.53; O 3.14 -0.03 1.20; Ga 3.05 1.53 0.14; O 1.35 -1.06 -2.97; O -1.79 -2.52 1.54", "formation_energy_eV": {"r²SCAN": 3.6, "HSE06": 3.9, "DD-PBE0": 5.05, "HISS": 4.86, "HSE06, relaxed": 3.96}, "of_which_the_images'_correction_in_r²SCAN_eV": 0.54}, {"charge": "+1", "starting_structures": "3, of which 2 gave electrons to the conduction band", "trapped_electrons": {"of_the_highest_filled_level": "Ga with 3 O has 36% (and gains 0.55 e), Ga with 4 O has 6% (and gains 0.09 e)", "closest_of_those_metals": "Ga–Ga at 3.17 Å, against 2.97 in the perfect film"}, "film's_change": {"furthest_move": "Ga by 0.58 Å", "move_over_0.5_Å": "1 Ga, 1 Zn and 1 O", "bonds_broken": "1 Zn–O", "bonds_made": "1 Ga–O and 1 Zn–O"}, "trapped_electrons'_Kohn–Sham_level_eV": {"r²SCAN": -1.33, "HSE06": -2.0, "DD-PBE0": -3.19, "HISS": -2.65, "HSE06, relaxed": -1.98}, "formation_energy_eV": {"r²SCAN": 4.29, "HSE06": 4.4, "DD-PBE0": 5.02, "HISS": 5.05, "HSE06, relaxed": 4.45}, "of_which_the_images'_correction_in_r²SCAN_eV": 0.15}, {"charge": "0", "starting_structures": "34, of which 8 gave electrons to the conduction band", "trapped_electrons": "weren't traced to particular atoms", "film's_change": {"furthest_move": "Zn by 0.53 Å", "move_over_0.5_Å": "1 Zn", "bonds_broken": "1 Zn–O", "bonds_made": "1 Zn–O"}, "atoms_within_3.5_Å_xyz": "Ga 1.08 -0.73 0.57; Ga 0.69 0.40 -1.55; O -2.22 0.34 0.11; Zn -1.23 1.46 1.36; O -0.09 2.53 0.11; O 1.04 -2.47 -0.39; O 0.65 -1.36 2.29; O -0.86 0.91 -2.56; O 2.82 0.22 0.98; Ga -2.37 1.19 -1.52; O 2.03 1.68 -1.61; Ga -2.80 -1.36 0.46; O 0.35 1.84 2.56; O 1.33 -0.84 -2.80", "trapped_electrons'_Kohn–Sham_level_eV": {"HSE06": -2.34, "DD-PBE0": -3.55, "HISS": -3.03, "HSE06, relaxed": -2.37}, "formation_energy_eV": {"r²SCAN": 3.17, "HSE06": 2.94, "DD-PBE0": 3.01, "HISS": 3.2, "HSE06, relaxed": 2.96}}], "level_(+2/0)_from_the_conduction_edge_eV": {"r²SCAN": -0.22, "HSE06": -0.48, "DD-PBE0": -1.02, "HISS": -0.83, "HSE06, relaxed": -0.5}, "stable_charge_at_the_conduction_edge,_before_any_hop": {"r²SCAN": "0", "HSE06": "0", "DD-PBE0": "0", "HISS": "0", "HSE06, relaxed": "0"}, "those_methods_agree_on_it": true, "levels_with_every_charge_at_the_chosen_site_eV": {"(+2/+1)": {"r²SCAN": 0.69, "HSE06": 0.5, "DD-PBE0": -0.03, "HISS": 0.19, "HSE06, relaxed": 0.49}, "(+1/0)": {"r²SCAN": -1.12, "HSE06": -1.46, "DD-PBE0": -2.01, "HISS": -1.85, "HSE06, relaxed": -1.49}}, "correlation_energy_U_there,_the_second_electron's_level_less_the_first's_eV": {"r²SCAN": -1.81, "HSE06": -1.96, "DD-PBE0": -1.98, "HISS": -2.04, "HSE06, relaxed": -1.98}, "note_on_the_runs": "A run of rough relaxations has up to four, with the time of all and the steps of the longest.", "run_times": ["rough r²SCAN relaxations of a search, in our DFT code, 28 runs (167 to 168 atoms): 136 to 1,057 s each on 4 vCPUs (AMD EPYC, Intel Xeon).", "relaxations with a learned potential, and not DFT, 2 runs (167 atoms): 5 to 7 s each on one shared H100.", "r²SCAN relaxation and single point, in our DFT code, 3 runs (167 atoms): 150 to 539 s each on 8 vCPUs (AMD EPYC).", "single points in HSE06, DD-PBE0, HISS, with the search for lower states, in our DFT code, 3 runs (167 atoms): 42 to 119 s each on one H100.", "HSE06 relaxation and single point, in our DFT code, 3 runs (167 atoms): 23 to 64 s each on one H100.", "the molecule O₂ in each method, in our DFT code (2 atoms): 43 s on one H200.", "r²SCAN force constants by finite differences, in our DFT code (168 atoms): 378 s on 8 vCPUs (Intel Xeon).", "rough r²SCAN relaxations of a search, in our DFT code (168 atoms): 8 s on one H200.", "r²SCAN relaxation and single point, in our DFT code (168 atoms): 11 s on one H200.", "single points in HSE06, DD-PBE0, HISS, with the search for lower states, in our DFT code (168 atoms): 35 s on one H200.", "HSE06 relaxation and single point, in our DFT code (168 atoms): 19 s on one H200.", "single points in r²SCAN, HSE06, DD-PBE0, HISS, with the search for lower states, in our DFT code (168 atoms): 110 s on one H200.", "single points in HSE06, with the search for lower states, in our DFT code (168 atoms): 32 s on one H200."]}